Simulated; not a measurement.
{"formula": "Fe3Cr2P6TeO24", "space_group": "R3", "property": "electric field gradients and quadrupole couplings", "method": {"name": "r²SCAN+U (U = 2.5 eV on Fe and 1 eV on Cr)", "program": "dft", "known_error": "In our tests on 74 crystals, none a known magnet or with a U, 83 quadrupole couplings lay typically 10% from the measured ones, but small ones can be far off, and in four salts with nearly degenerate d orbitals Fe's Mössbauer splittings were mostly 1.6 to 3 times too large."}, "notes": ["The gradients are for atoms at rest. Vzz is the tensor's principal value of largest size. A coupling is the size of eQVzz/h, for the isotope's tabulated quadrupole moment Q (Stone, IAEA, INDC(NDS)-0833, 2021). A site's number counts its element's sites in the structure's order.", "Spin–orbit coupling is left out, which can move the gradients at and beside Te. In our tests it moved some heavy elements' by next to nothing, and Bi's in Bi₂Se₃ by over half.", "The gradients are those of the magnetic state, whose order, uneven filling of the orbitals or slight distortion can give a site a gradient or an asymmetry that the structure's symmetry forbids. Where it makes a site's atoms differ, the largest is given. An NQR line leaves out the hyperfine field of that order, which would split it.", "The remaining notes are on the crystal's structure and ground state.", "In our tests on oxides, the gap in r²SCAN with a U missed measured ones by 0.5 eV on average, and was about as often too wide as too narrow.", "r²SCAN+U can choose the wrong magnetic order, or give one to a crystal that really has none."], "caution": "Some of these results are doubtful; see the notes after them.", "structure": {"cell": {"a": 8.697, "c": 19.489}, "sites": [["Fe", "3a", 0, 0, 0], ["Fe", "3a", 0, 0, 0.2022], ["Fe", "3a", 0, 0, 0.5069], ["Cr", "3a", 0, 0, 0.3544], ["Cr", "3a", 0, 0, 0.8559], ["P", "9b", 0.0059, 0.6976, 0.0991], ["P", "9b", 0.0223, 0.3494, 0.2744], ["Te", "3a", 0, 0, 0.6999], ["O", "9b", -0.0119, 0.1566, 0.2801], ["O", "9b", 0.0032, 0.2488, 0.6802], ["O", "9b", 0.0072, 0.8363, 0.7788], ["O", "9b", 0.0072, 0.8024, 0.161], ["O", "9b", 0.1086, 0.6619, 0.6989], ["O", "9b", 0.1646, 0.4604, 0.2225], ["O", "9b", 0.1601, 0.4853, 0.5858], ["O", "9b", 0.1623, 0.6589, 0.0963]], "relaxed_in": "r²SCAN+U (U = 2.5 eV on Fe and 1 eV on Cr)", "starting_structure": "a calculated one from the Materials Project"}, "values": {"sites": {"Fe1": {"Vzz_1e21_V_per_m2": -16.2, "asymmetry": 0.0}, "Fe2": {"Vzz_1e21_V_per_m2": 1.85, "asymmetry": 0.0}, "Fe3": {"Vzz_1e21_V_per_m2": 0.53, "asymmetry": 0.0}, "Cr1": {"Vzz_1e21_V_per_m2": -1.45, "asymmetry": 0.0, "isotope": "53Cr", "quadrupole_coupling_size_MHz": 5.27, "highest_NQR_line_MHz": 2.63}, "Cr2": {"Vzz_1e21_V_per_m2": -0.89, "asymmetry": 0.0, "isotope": "53Cr", "quadrupole_coupling_size_MHz": 3.24, "highest_NQR_line_MHz": 1.62}, "P1": {"Vzz_1e21_V_per_m2": 4.56, "asymmetry": 0.59}, "P2": {"Vzz_1e21_V_per_m2": 1.81, "asymmetry": 0.58}, "Te": {"Vzz_1e21_V_per_m2": -12.8, "asymmetry": 0.0}, "O1": {"Vzz_1e21_V_per_m2": 9.9, "asymmetry": 0.86, "Vzz_axis": "at 14° to its shortest bond (to P)", "isotope": "17O", "quadrupole_coupling_size_MHz": 6.13, "highest_NQR_line_MHz": 1.66}, "O2": {"Vzz_1e21_V_per_m2": 9.44, "asymmetry": 0.47, "Vzz_axis": "at 21° to its shortest bond (to P)", "isotope": "17O", "quadrupole_coupling_size_MHz": 5.84, "highest_NQR_line_MHz": 1.69}, "O3": {"Vzz_1e21_V_per_m2": -13.1, "asymmetry": 0.64, "Vzz_axis": "at right angles to c", "isotope": "17O", "quadrupole_coupling_size_MHz": 8.09, "highest_NQR_line_MHz": 2.27}, "O4": {"Vzz_1e21_V_per_m2": 10.4, "asymmetry": 0.05, "Vzz_axis": "at 12° to its shortest bond (to P)", "isotope": "17O", "quadrupole_coupling_size_MHz": 6.41, "highest_NQR_line_MHz": 1.92}, "O5": {"Vzz_1e21_V_per_m2": 9.24, "asymmetry": 0.3, "Vzz_axis": "at 15° to its shortest bond (to P)", "isotope": "17O", "quadrupole_coupling_size_MHz": 5.72, "highest_NQR_line_MHz": 1.69}, "O6": {"Vzz_1e21_V_per_m2": 10.4, "asymmetry": 0.08, "Vzz_axis": "towards a neighbouring P", "isotope": "17O", "quadrupole_coupling_size_MHz": 6.45, "highest_NQR_line_MHz": 1.93}, "O7": {"Vzz_1e21_V_per_m2": 11.7, "asymmetry": 0.42, "Vzz_axis": "towards a neighbouring P", "isotope": "17O", "quadrupole_coupling_size_MHz": 7.21, "highest_NQR_line_MHz": 2.09}, "O8": {"Vzz_1e21_V_per_m2": 10.1, "asymmetry": 0.79, "Vzz_axis": "towards a neighbouring P", "isotope": "17O", "quadrupole_coupling_size_MHz": 6.24, "highest_NQR_line_MHz": 1.71}}}, "ground_state": {"method": "r²SCAN+U", "program": "dft", "energy_above_hull_meV_per_atom": 87, "magnetic_order": "ferrimagnetic", "kind_of_order_is_decided_in_this_method": false}, "notes_on_the_results": {"notes": ["By Löwdin's projections, O3's p orbital along the axis of Vzz holds 1.88 electrons, and the two across it 1.59 each on average; O6's p orbital along the axis of Vzz holds 1.58 electrons, and the two across it 1.80 each on average; O7's p orbital along the axis of Vzz holds 1.54 electrons, and the two across it 1.80 each on average. These counts move charge from anions to cations, so they compare only between sites with like neighbours, and to about 0.03 electron. In our tests such counts followed large changes of a gradient, but not always those of about 10%.", "Where the asymmetry is near 1, Vzz's sign and axis say little.", "The remaining notes are on the crystal's structure and ground state.", "The crystal's relaxation moved far from the starting structure.", "The magnetic order is undecided, since the lowest states are too close to rank with confidence.", "The electrons with a U may settle in several states, and this is the lowest that a search found in this cell."]}, "run_times": {"this_property": ["r²SCAN+U single point with electric field gradients (36 atoms, 98 k-points, spin-polarised): 89 s on 16 vCPUs (Intel Xeon).", "r²SCAN+U single point (36 atoms, 98 k-points, spin-polarised): 42 s on 16 vCPUs (AMD EPYC).", "Together these used 35 vCPU-minutes."]}}